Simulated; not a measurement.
{"formula": "C15H15BrO3", "space_group": "P2_1", "property": "orbital make-up of the electronic states", "method": {"name": "r²SCAN+rVV10, with Löwdin's projections of the states", "program": "our DFT code", "known_error": "In our tests on 61 crystals, our DFT code and VASP agreed within 0.05 eV on a centre and 1 point on a share nine times in ten, but another choice of orbitals often changes a share by 10 to 60% of itself, and typically moves a centre by 0.1 eV, or by 0.3 for an early metal's d and 0.7 for a metal's p."}, "notes": ["Our DFT code projects the states on free atoms' orbitals, made orthogonal by Löwdin's method, and our own script averages over energy, so counts and shares are approximate.", "A shell's centre is the mean energy of the middle 80% of its filled states, over all its element's atoms, and its marks are the means around their 10% and 90% points. Its count includes its share of the bonds, so a formally empty shell has one too.", "What a shell has below the lowest energy that is counted, as in the 2s bands of N, O and F, is left out, so its count can be short.", "Energies are from the valence-band top, and states are counted down to −12 eV. A shell may have gaps between its marks, so its centre is a mean and needn't be a level. Weight in a distant band can pull a mark far out, and the centre too.", "The shares of the highest filled and the lowest empty state are means over any states that are degenerate with them. Those within 0.3 eV can differ, since a flatter band nearby can outweigh that state.", "The rest of the states lies in shells that aren't named, such as most elements' outer s, or in no orbital, as between the atoms.", "These states are calculated without spin–orbit coupling, which would split Br 4p.", "The remaining notes are on the crystal's structure and ground state.", "In a crystal of molecules, the gap in r²SCAN+rVV10 was typically 35 to 45% narrower than by G₀W₀ in our tests."], "values": {"filled_shells": {"C 2p": {"electrons_per_atom": 2.8, "centre_eV": -4.47, "lower_mark_eV": -8.9, "upper_mark_eV": -1.0}, "H 1s": {"electrons_per_atom": 0.7, "centre_eV": -4.99, "lower_mark_eV": -9.6, "upper_mark_eV": -2.1}, "O 2p": {"electrons_per_atom": 4.4, "centre_eV": -3.52, "lower_mark_eV": -7.1, "upper_mark_eV": -0.5}, "Br 4p": {"electrons_per_atom": 5.0, "centre_eV": -2.16, "lower_mark_eV": -5.4, "upper_mark_eV": -0.7}}, "shares_within_0.3_eV_of_the_valence_band_top_percent": {"C 2p": 56, "O 2p": 35, "H 1s": 4, "Br 4p": 2, "the rest": 3}, "shares_within_0.3_eV_of_the_conduction_band_bottom_percent": {"C 2p": 74, "O 2p": 18, "Br 4p": 2, "H 1s": 1, "the rest": 4}, "shares_of_the_highest_filled_state_percent": {"C 2p": 76, "O 2p": 17, "H 1s": 5, "the rest": 2}, "shares_of_the_lowest_empty_state_percent": {"C 2p": 74, "O 2p": 18, "Br 4p": 2, "H 1s": 1, "the rest": 5}}, "structure": {"cell": {"a": 7.756, "b": 5.857, "c": 15.084, "beta": 101.72}, "sites": [["C", "2a", 0.0276, 0, 0.187], ["C", "2a", 0.1745, 0.7785, 0.0349], ["C", "2a", 0.1963, 0.2361, 0.8021], ["C", "2a", 0.1878, 0.9896, 0.4698], ["C", "2a", 0.2095, 0.013, 0.381], ["C", "2a", 0.2189, 0.0193, 0.179], ["C", "2a", 0.235, 0.9648, 0.0812], ["C", "2a", 0.2582, 0.7996, 0.5194], ["C", "2a", 0.2948, 0.2641, 0.1948], ["C", "2a", 0.3043, 0.8506, 0.3426], ["C", "2a", 0.3352, 0.8622, 0.2479], ["C", "2a", 0.3307, 0.1588, 0.0466], ["C", "2a", 0.3519, 0.6346, 0.4826], ["C", "2a", 0.3762, 0.6634, 0.3948], ["C", "2a", 0.4251, 0.2827, 0.1316], ["H", "2a", 0.1036, 0.6462, 0.0627], ["H", "2a", 0.1167, 0.1177, 0.4998], ["H", "2a", 0.153, 0.1615, 0.3431], ["H", "2a", 0.1861, 0.3852, 0.1762], ["H", "2a", 0.1937, 0.7554, 0.9662], ["H", "2a", 0.2139, 0.0533, 0.8118], ["H", "2a", 0.2153, 0.2863, 0.7353], ["H", "2a", 0.2871, 0.331, 0.8534], ["H", "2a", 0.2333, 0.274, 0.0064], ["H", "2a", 0.3565, 0.2952, 0.2653], ["H", "2a", 0.4057, 0.4876, 0.5222], ["H", "2a", 0.4174, 0.0995, 0.0026], ["H", "2a", 0.4555, 0.4603, 0.1199], ["H", "2a", 0.4525, 0.5407, 0.3653], ["H", "2a", 0.4519, 0.6951, 0.839], ["O", "2a", 0.0168, 0.2807, 0.8094], ["O", "2a", 0.0729, 0.6578, 0.8114], ["O", "2a", 0.4549, 0.7539, 0.2278], ["Br", "2a", 0.228, 0.7632, 0.6401]], "relaxed_in": "r²SCAN+rVV10", "starting_structure": "a measured one from the Crystallography Open Database"}, "ground_state": {"method": "r²SCAN+rVV10", "program": "our DFT code", "energy_above_hull_meV_per_atom": 219, "magnetic_order": "none"}, "run_times": {"this_property": ["Our DFT code, r²SCAN+rVV10 single point with density of states (68 atoms, 60 k-points, 320-point k-mesh for the density of states): 3.4 min on 16 vCPUs (AMD EPYC)."]}}